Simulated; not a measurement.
{"formula": "Ba5TeS4", "space_group": "C2/m", "property": "infrared spectrum", "method": {"name": "r²SCAN+rVV10, from the harmonic vibrations at Γ and the Born charges, with the response to a field in r²SCAN", "program": "dft", "known_error": "In our tests of r²SCAN on 200 measured infrared and Raman lines of 41 crystals, half of the frequencies were within 1.6% and nine in ten within 7%, soft ones worst, but no intensity was compared with a measurement."}, "notes": ["By symmetry, the optical modes are 8Ag + 4Bg, seen in Raman spectra alone; and 5Au + 10Bu, seen in infrared spectra alone.", "Only a few kinds of bond are examined in naming a mode's motion, so it may also stretch others.", "The lines are at their harmonic, transverse frequencies. Stability away from Γ wasn't calculated. Intensities are areas, averaged over directions and for a mole of the formula as it's written. A relative one has the largest as 100, and is null where symmetry forbids the line. Brackets give the direction of the field that is absorbed. Only the main shares of the kinetic energy are given.", "The values leave out spin–orbit coupling.", "The remaining notes are on the crystal's structure and ground state.", "The gap in r²SCAN+rVV10 is typically 20 to 30% too narrow, by our tests.", "With spin–orbit coupling a gap in r²SCAN+rVV10 is usually too narrow, so it needn't be nearer the real one than the gap without."], "caution": "Some of these results are doubtful; see the notes after them.", "structure": {"cell": {"a": 15.266, "b": 4.602, "c": 11.308, "beta": 119.46}, "sites": [["Ba", "2a", 0, 0, 0], ["Ba", "4i", 0.2048, 0, 0.8124], ["Ba", "4i", 0.3913, 0, 0.6101], ["Te", "2c", 0, 0, 0.5], ["S", "4i", 0.2019, 0, 0.2937], ["S", "4i", 0.4029, 0, 0.0996]], "relaxed_in": "r²SCAN+rVV10", "starting_structure": "a calculated one from the Alexandria database"}, "values": {"infrared_active_lines": 15, "strongest_line_cm-1": 150, "its_intensity_km_per_mol": 811, "total_intensity_km_per_mol": 3333, "highest_polar_longitudinal_frequency_cm-1": 242, "lines": [{"frequency_cm-1": 55, "symmetry": "Au (∥ b)", "relative_intensity": 2, "raman_active": false, "kinetic_energy": "Ba 70%, Te 26%"}, {"frequency_cm-1": 60, "symmetry": "Bg", "relative_intensity": null, "raman_active": true, "kinetic_energy": "Ba 94%"}, {"frequency_cm-1": 62, "symmetry": "Bu (⊥ b)", "relative_intensity": 3, "raman_active": false, "kinetic_energy": "Ba 82%, Te 16%"}, {"frequency_cm-1": 70, "symmetry": "Bu (⊥ b)", "relative_intensity": 3, "raman_active": false, "kinetic_energy": "Ba 75%, Te 23%"}, {"frequency_cm-1": 70, "symmetry": "Au (∥ b)", "relative_intensity": 0, "raman_active": false, "kinetic_energy": "Ba 98%"}, {"frequency_cm-1": 71, "symmetry": "Ag", "relative_intensity": null, "raman_active": true, "kinetic_energy": "Ba 96%"}, {"frequency_cm-1": 80, "symmetry": "Ag", "relative_intensity": null, "raman_active": true, "kinetic_energy": "Ba 97%"}, {"frequency_cm-1": 82, "symmetry": "Bg", "relative_intensity": null, "raman_active": true, "kinetic_energy": "Ba 97%"}, {"frequency_cm-1": 94, "symmetry": "Bu (⊥ b)", "relative_intensity": 4, "raman_active": false, "kinetic_energy": "Ba 76%, Te 20%"}, {"frequency_cm-1": 104, "symmetry": "Au (∥ b)", "relative_intensity": 7, "raman_active": false, "kinetic_energy": "Te 60%, Ba 38%", "motion": "stretches Ba–Te"}, {"frequency_cm-1": 109, "symmetry": "Bu (⊥ b)", "relative_intensity": 11, "raman_active": false, "kinetic_energy": "Ba 66%, Te 31%"}, {"frequency_cm-1": 110, "symmetry": "Ag", "relative_intensity": null, "raman_active": true, "kinetic_energy": "Ba 92%"}, {"frequency_cm-1": 117, "symmetry": "Ag", "relative_intensity": null, "raman_active": true, "kinetic_energy": "Ba 98%"}, {"frequency_cm-1": 121, "symmetry": "Bu (⊥ b)", "relative_intensity": 12, "raman_active": false, "kinetic_energy": "Ba 50%, Te 46%", "motion": "stretches Ba–Te"}, {"frequency_cm-1": 129, "symmetry": "Bu (⊥ b)", "relative_intensity": 10, "raman_active": false, "kinetic_energy": "Ba 69%, Te 29%", "motion": "stretches Ba–Te"}, {"frequency_cm-1": 142, "symmetry": "Bu (⊥ b)", "relative_intensity": 94, "raman_active": false, "kinetic_energy": "S 86%", "motion": "stretches Ba–S"}, {"frequency_cm-1": 144, "symmetry": "Au (∥ b)", "relative_intensity": 93, "raman_active": false, "kinetic_energy": "S 86%", "motion": "stretches Ba–S"}, {"frequency_cm-1": 150, "symmetry": "Bu (⊥ b)", "relative_intensity": 100, "raman_active": false, "kinetic_energy": "S 84%", "motion": "stretches Ba–S"}, {"frequency_cm-1": 154, "symmetry": "Bg", "relative_intensity": null, "raman_active": true, "kinetic_energy": "S 97%", "motion": "stretches Ba–S"}, {"frequency_cm-1": 155, "symmetry": "Ag", "relative_intensity": null, "raman_active": true, "kinetic_energy": "S 96%", "motion": "stretches Ba–S"}, {"frequency_cm-1": 168, "symmetry": "Ag", "relative_intensity": null, "raman_active": true, "kinetic_energy": "S 94%", "motion": "stretches Ba–S"}, {"frequency_cm-1": 168, "symmetry": "Au (∥ b)", "relative_intensity": 36, "raman_active": false, "kinetic_energy": "S 93%", "motion": "stretches Ba–S"}, {"frequency_cm-1": 168, "symmetry": "Bg", "relative_intensity": null, "raman_active": true, "kinetic_energy": "S 94%", "motion": "stretches Ba–S"}, {"frequency_cm-1": 187, "symmetry": "Bu (⊥ b)", "relative_intensity": 23, "raman_active": false, "kinetic_energy": "S 94%", "motion": "stretches Ba–S"}, {"frequency_cm-1": 197, "symmetry": "Bu (⊥ b)", "relative_intensity": 14, "raman_active": false, "kinetic_energy": "S 92%", "motion": "stretches Ba–S"}, {"frequency_cm-1": 204, "symmetry": "Ag", "relative_intensity": null, "raman_active": true, "kinetic_energy": "S 96%", "motion": "stretches Ba–S"}, {"frequency_cm-1": 215, "symmetry": "Ag", "relative_intensity": null, "raman_active": true, "kinetic_energy": "S 97%", "motion": "stretches Ba–S"}]}, "ground_state": {"method": "r²SCAN+rVV10", "program": "dft", "energy_above_hull_meV_per_atom": 28, "magnetic_order": "none"}, "notes_on_the_results": {"notes": ["The second strongest line, at 142 cm⁻¹, is 94% as strong as the strongest, so a small error could make them change places.", "The Born charges, as means over directions and each element's atoms, are 2.56 for Ba, −2.34 for Te and −2.62 for S."]}, "run_times": {"this_property": ["r²SCAN+rVV10 finite-difference Γ-point phonons with their ground state (10 atoms, 48 k-points): 80 s on 16 vCPUs (Intel Xeon).", "r²SCAN DFPT permittivity and Born charges with their ground state (10 atoms, 48 k-points, further k-points of its own for the field's response): 28 s on 16 vCPUs (AMD EPYC).", "Together these used 29 vCPU-minutes."]}}